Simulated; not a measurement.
{"title": "Au dissolved in Hf", "series": ["Au in elemental metals, on the host's site", "Guests in Hf, on the host's site"], "method": "Plane-wave PAW DFT in our DFT code, in a neutral periodic cell of the ideal crystal, of fixed size, at 0 K, with no zero-point energy or spin–orbit coupling. The learned potential PET-MAD-S 1.6 proposed starting structures, and gives none of the values. r²SCAN relaxed them with quicker settings: a 2×2×2 k-mesh, a smearing of 0.2 eV, coarser grids, larger cores for a host's late metals, and plane waves that fade out around 390 eV. r²SCAN's energies are single points at those structures, on a 5×5×5 mesh (interpolated from a coarser one) with that cutoff at 450 eV and a search for lower electronic and magnetic states, and are extrapolated from a smearing of 0.1 eV to none. PBEsol, RPBE and optB86b-vdW gave single points on the coarse mesh, with spin only where r²SCAN has moments and with those structures stretched to each one's own lattice, and take r²SCAN's correction for the mesh.", "definitions": "A solution energy is that of putting one guest atom in the crystal, and is positive where that costs energy. The guest comes from face-centred cubic Au. A removed host atom joins the host. A relaxation volume is by how much the defect would swell the crystal at a fixed shape (which the bulk modulus also assumes), from the cell's pressure. The strain energy is roughly what that swelling would take off the solution energy, and hasn't been taken off. A route's highest saddle includes the making of any vacancy, and so is its activation energy in equilibrium, along its easiest direction. Routes and sites that aren't listed aren't compared, and may be lower.", "known_errors": "These solution energies haven't been checked against measurements. In metals, solutes' activation energies by vacancies were on average 6% off the measured ones, and their differences 74%. That misses our mark for the differences. In tests, a final mesh 1.6 times as dense moved 9 solution energies by 0.03 eV on average (0.9% of their size, and 0.06 eV at most). Cells of twice the size moved 15 solution energies by 0.05 eV on average (1.4% of their size, and 0.19 eV at most). VASP in our DFT code's place moved 9 solution energies by 0.01 eV on average (0.3% of their size, and 0.03 eV at most).", "host": {"name": "Hf", "structure": "hexagonal close-packed", "space_group": "P6_3/mmc (194)", "r²SCAN lattice constants, Å": [3.199, 3.199, 5.047], "r²SCAN bulk modulus, GPa": 110, "supercell": "96 sites, at least 12.79 Å from their images"}, "sites": {"on the Hf site": {"solution energy, eV": {"r²SCAN": -0.53, "PBEsol": -0.64, "RPBE": -0.52, "optB86b-vdW": -0.62}, "agreement": "r²SCAN, PBEsol, RPBE and optB86b-vdW put it from -0.64 to -0.52 eV, a spread of 23% of r²SCAN's value.", "in r²SCAN": {"guest's nearest atoms' distances, Å": {"Hf": [3.09, 3.09, 3.09, 3.09, 3.09, 3.09, 3.17, 3.17, 3.17, 3.18, 3.18, 3.18]}, "guest's moment, μB": 0.0, "relaxation volume, Å³": -7.1, "those distances in the perfect crystal, Å": {"Hf": [3.13, 3.13, 3.13, 3.13, 3.13, 3.13, 3.2, 3.2, 3.2, 3.2, 3.2, 3.2]}, "guest's distance from the site, Å": 0.01, "largest move of a host atom, Å": 0.07, "strain energy of the fixed cell, eV": 0.01, "atoms around the guest (x y z from it, Å)": "Hf -1.58 -0.91 -2.50; Hf 0.00 1.82 -2.50; Hf -1.58 -0.91 2.50; Hf 0.00 1.82 2.50; Hf 1.58 -0.91 -2.50; Hf 1.58 -0.91 2.50; Hf 1.54 -2.77 0.00; Hf 3.17 0.05 0.00; Hf -1.55 -2.77 0.00; Hf 1.62 2.73 0.00; Hf -3.18 0.05 0.00; Hf -1.64 2.73 0.00"}}}, "compared": {"each route's highest saddle over the guest on its lowest site, eV": {"by vacancies": {"r²SCAN": 3.2, "PBEsol": 3.08, "RPBE": 2.86, "optB86b-vdW": 2.99}}}, "run_times": ["r²SCAN relaxation of the perfect supercell, in our DFT code (96 atoms): 105 s on 16 vCPUs (AMD EPYC).", "r²SCAN single points at the full cutoff, on the fine mesh with a search for lower electronic states, and on the coarse mesh, in our DFT code (96 atoms): 726 s on 32 vCPUs (AMD EPYC).", "single points in PBEsol, RPBE, optB86b-vdW, in our DFT code (96 atoms): 351 s on 8 vCPUs (AMD EPYC).", "relaxations of a reference crystal or molecule in each functional, in our DFT code, 4 runs (1 to 2 atoms): 9 to 24 s each on 8 vCPUs (AMD EPYC, Intel Xeon).", "a search for single sites' forms with the learned potential PET-MAD-S 1.6, which only proposes structures (96 atoms): 60 s on 4 vCPUs (AMD EPYC).", "r²SCAN relaxations of one site, in our DFT code (96 atoms): 210 s on 8 vCPUs (Intel Xeon 6975P-C).", "r²SCAN single points at the full cutoff, on the fine mesh with a search for lower electronic states, and on the coarse mesh, in our DFT code (96 atoms): 81 s on one H100.", "single points in PBEsol, RPBE, optB86b-vdW, in our DFT code (96 atoms): 14 s on one H100."]}